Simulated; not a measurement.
{"formula": "BeSiN2", "space_group": "I-42d", "property": "point defect", "of": {"defect": "Li on Be's site"}, "method": {"name": "r²SCAN supercell at one k-point, searched from several starting structures in PBEsol, corrected for its size, and set against HSE06's band edges", "program": "VASP 6.6.1, with our DFT code for the band edges and the permittivity, and pydefect 0.10.1 for the correction", "known_error": "Twenty-four acceptors' levels were 0.26 eV from measured ones on average, and mostly too deep, and localised holes were up to 0.8 eV too deep; formation energies were 0.5 eV off for Schottky and Frenkel pairs, nearly all in halides, and a like calculation of neutral oxygen vacancies was 0.8 eV off."}, "notes": ["Charges from +3 to −1 were calculated, in a supercell of 96 atoms whose images lie 9.5 Å apart. There, at one mean-value k-point, away from Γ, VASP relaxed 17 defect structures with PBEsol, and then, with r²SCAN, the best at each charge that the defect held. A relaxation stops, often at its first step in the second functional, once it is predicted to gain under 4 meV more in the first or 8 meV in the second, and that gain is counted. One that runs out of steps may have up to 50 meV left. The size correction (after Kumagai and Oba) uses a static permittivity of 8.2 to 8.4 by axis.", "Aligned by the mean electrostatic potential, HSE06's valence-band top lies 0.69 eV below r²SCAN's, and its conduction-band bottom 0.03 eV below r²SCAN's, whose gap is 4.21 eV with the supercell's settings. Unless it is said below, a deep level stays put while those edges move, so its depth changes by that edge's shift.", "The remaining notes are on the crystal's structure and ground state.", "The gap in r²SCAN is typically 20 to 30% too narrow, by our tests."], "caution": "Some of these results are doubtful; see the notes after them.", "values": {"host_band_gap_eV": 4.87, "stable_charges": [0, -1], "further_charges_may_be_stable": true, "transition_levels": [{"charges": "0/-1", "above_valence_band_eV": 1.35, "below_conduction_band_eV": 3.52, "kind": "hole localised at the defect"}], "formation_energy_with_fermi_level_at_valence_band_top_eV": {"0": 2.71, "-1": 4.06}, "formation_energy_with_fermi_level_in_mid_gap_eV": 1.63, "growth_for_these_energies": {"favours_the_defect": "most", "chemical_potentials_from_elements_at_0_K_eV": {"Li": -0.74, "Be": -1.48}, "in_equilibrium_with": ["N₂ gas at 1000 K and 1 bar", "solid Li₂SiN₂ from our own calculations", "solid LiSi₂N₃ from the Materials Project"]}, "unpaired_electrons": {"0": 1, "-1": 0}, "capture_of_a_carrier": {"charge_before": 0, "captures": "electron", "zero_phonon_line_eV": 3.52, "relaxation_energy_eV": 0.79, "mean_phonon_energy_meV": 96, "huang_rhys_factor": 8.2, "classical_barrier_to_nonradiative_capture_eV": 2.36, "emission_peak_if_radiative_eV": 2.73, "emission_width_at_300_K_eV": 0.66}}, "structure": {"cell": {"a": 4.051, "c": 8.116}, "sites": [["Be", "4a", 0, 0, 0], ["Si", "4b", 0, 0, 0.5], ["N", "8d", 0.2558, 0.25, 0.125]], "relaxed_in": "r²SCAN", "starting_structure": "a calculated one from the Alexandria database"}, "ground_state": {"method": "r²SCAN", "program": "our DFT code", "energy_above_hull_meV_per_atom": 0, "magnetic_order": "none"}, "notes_on_the_results": {"notes": ["At the level (0/−1) the hole is localised on a single N (one with 1 Be, 1 Li and 2 Si neighbours). Its energy is taken from the orbital that it empties, in the distorted cell with that orbital filled, since r²SCAN would spread it out, and moves with the valence-band top from r²SCAN to HSE06. It isn't known whether the defect can turn positive, since no starting structure put a second hole into the first one's distortion.", "At a charge of −1, it has 4 N at 1.91 Å, where Be had 4 N at 1.77 Å. At a charge of 0 the defect has the localised hole. 61% of its orbital is on one N, with 8% on another N nearby. The first N's 2 bonds to Si, of 1.70 Å, lengthen by 0.06 Å, its bond to Be, of 1.71 Å, lengthens by 0.04 Å, and its bond to Li, of 1.91 Å, lengthens by 0.17 Å.", "At a charge of 0 the defect can capture an electron from the conduction-band bottom, which frees 3.52 eV. The atoms then move, by 0.8 amu^½ Å in mass-weighted distance, and give 0.79 eV to phonons, so the emission peaks at 2.73 eV. Of that relaxation, 0.23 eV is the correction for the cell's size, mostly for the ions' polarisation beyond it. The motion and its forces are only those within the cell. By the forces that set off that motion, the phonons' mean energy is 96 meV, and so the Huang–Rhys factor is 8.2. That makes the band 0.65 eV wide at half its height in the cold, and 0.66 eV at 300 K. The two states' parabolas cross 2.4 eV up, which is the classical barrier to capture without light. Any error in HSE06's gap passes into these energies. Stiff modes rule the phonons' mean energy, so the Huang–Rhys factor is a lower bound. In our tests in GaN, this method's emission peaks were 0.15 to 0.9 eV too low.", "With the Fermi level at the valence-band top, the formation energy is 4.03 eV at a charge of +2. By these runs that charge is never stable, and in a larger cell the defect may not keep it.", "N₂ is taken as no richer than at 1000 K and 1 bar, and all else is at 0 K. With the Fermi level less than 0.81 eV below the conduction-band bottom its energy is below zero, so it would form until it had pushed the Fermi level back.", "Only the nearest neighbours are listed, so longer bonds may be left out. HSE06 often makes so wide a gap too narrow, by a few tenths of an eV or, in the widest, by over 2 eV, so levels may lie further from one edge or both than is given, and one just inside the true gap may be missed. The edges' error also passes into the formation energies of charged states, and of those with a shallow or localised carrier.", "Another form of this crystal is 2 meV per atom lower, so this one may be unstable to a distortion that this supercell can't hold."]}, "run_times": {"this_property": ["Our DFT code, r²SCAN single point (8 atoms, 128 k-points): 5 s on 4 vCPUs (Intel Xeon).", "Our DFT code, HSE06 single point with band energies (8 atoms, 75 k-points, bands at 1 k-point): 8 s on 16 vCPUs (Intel Xeon).", "Our DFT code, r²SCAN single point with band energies (8 atoms, 245 k-points, bands at 4 k-points): 5 s on 4 vCPUs (Intel Xeon).", "Our DFT code, r²SCAN DFPT Γ-point phonons, permittivity and Born charges with their ground state (8 atoms, 128 k-points, further k-points of its own for the field's response): 17 s on 4 vCPUs (AMD EPYC).", "pydefect, finite-size charge corrections, 24 runs: 2 to 4 s each on 4 vCPUs, summing to 55 s.", "Its runs, timed or not, include those on the perfect crystal, and any on an element, but not those behind its hull of competing phases."]}}